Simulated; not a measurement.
{"formula": "Sr2PdSi", "space_group": "Amm2", "property": "electric field gradients and quadrupole couplings", "method": {"name": "r²SCAN", "program": "our DFT code", "known_error": "In our tests on 74 crystals, 83 quadrupole couplings of various elements lay typically 10% from the measured ones, and within 25% four times in five, though small ones can be far off."}, "notes": ["The gradients are for atoms at rest. Vzz is the tensor's principal value of largest size. A coupling is the size of eQVzz/h, for the isotope's tabulated quadrupole moment Q (Stone, IAEA, INDC(NDS)-0833, 2021). A site's number counts its element's sites in the structure's order.", "The gradient at Pd is what is left of large parts that cancel. In our repeats of gradients over 0.3 × 10²¹ V/m² that passed our other checks, our DFT code's and VASP's sizes differed by over a quarter at 3 of 36 sites of Pd and 12 of 55 of Pt."], "caution": "Some of these results are doubtful; see the notes after them.", "structure": {"cell": {"a": 4.492, "b": 4.85, "c": 10.496}, "sites": [["Sr", "2a", 0, 0, 0], ["Sr", "2b", 0.5, 0, 0.292], ["Pd", "2a", 0, 0, 0.6899], ["Si", "2b", 0.5, 0, 0.6033]], "relaxed_in": "r²SCAN", "starting_structure": "a calculated one from the Alexandria database"}, "values": {"sites": {"Sr1": {"Vzz_1e21_V_per_m2": -2.61, "asymmetry": 0.06, "isotope": "87Sr", "quadrupole_coupling_size_MHz": 19.2, "highest_NQR_line_MHz": 3.2}, "Sr2": {"Vzz_1e21_V_per_m2": 6.19, "asymmetry": 0.55, "isotope": "87Sr", "quadrupole_coupling_size_MHz": 45.6, "highest_NQR_line_MHz": 7.41}, "Pd": {"Vzz_1e21_V_per_m2": -15.5, "asymmetry": 0.03, "Vzz_axis": "along a", "isotope": "105Pd", "quadrupole_coupling_size_MHz": 248, "highest_NQR_line_MHz": 74.4}, "Si": {"Vzz_1e21_V_per_m2": 1.44, "asymmetry": 0.72}}}, "ground_state": {"method": "r²SCAN", "program": "our DFT code", "energy_above_hull_meV_per_atom": 37, "magnetic_order": "none"}, "notes_on_the_results": {"notes": ["By Löwdin's projections, Pd's d orbitals hold 9.36 electrons, and dxy + dx²−y² − (dxz + dyz)/2 − dz² is +0.15, with z along the axis of Vzz. These counts move charge from anions to cations, so they compare only between sites with like neighbours, and to about 0.03 electron. A positive imbalance makes Vzz more positive, but uneven p orbitals, which aren't counted, often outweigh it.", "At Sr1, Sr2 and Si, a coarser mesh of k-points may change the gradient by up to a quarter, or by 0.04 × 10²¹ V/m² where it is small.", "The remaining notes are on the crystal's structure and ground state.", "Another structure of this formula, one from Alexandria in space group R3m, lies 8 meV per atom below the crystal."]}, "run_times": {"this_property": ["Our DFT code, r²SCAN single point with electric field gradients, 2 runs (4 atoms): 9 s (3,456 k-points) and 20 s (9,216 k-points) on 16 vCPUs (AMD EPYC).", "Our DFT code, r²SCAN single point (4 atoms, 2,000 k-points): 66 s on 4 vCPUs (Intel Xeon).", "Together these used 12 vCPU-minutes."]}}